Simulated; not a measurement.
{"formula": "CsH3Se2O8", "space_group": "P2_1/c", "property": "band gap under pressure", "method": {"name": "r²SCAN, from cells of slightly less and more volume with the shape and atoms relaxed, at 0 K", "program": "dft", "known_error": "In our tests of r²SCAN on nine mostly stiff crystals without moments, the gap's dE/d ln V was on average 1.0 eV from the measured one and its dE/dP 7 meV per GPa, though a soft crystal's error per GPa can be many times that."}, "notes": ["The remaining notes are on the crystal's structure and ground state.", "The gap in r²SCAN is typically 20 to 30% too narrow, by our tests."], "caution": "Some of these results are doubtful; see the notes after them.", "structure": {"cell": {"a": 7.81, "b": 13.019, "c": 8.411, "beta": 93.86}, "sites": [["Cs", "4e", 0.2251, 0.0567, 0.1666], ["H", "4e", 0.0943, 0.7443, 0.5958], ["H", "4e", 0.3316, 0.5473, 0.1129], ["H", "4e", 0.5321, 0.1512, 0.7473], ["Se", "4e", 0.2526, 0.1109, 0.6809], ["Se", "4e", 0.2448, 0.7032, 0.3181], ["O", "4e", 0.0706, 0.7038, 0.1805], ["O", "4e", 0.1072, 0.0701, 0.7911], ["O", "4e", 0.1639, 0.6576, 0.4768], ["O", "4e", 0.2223, 0.2118, 0.5741], ["O", "4e", 0.3041, 0.0167, 0.548], ["O", "4e", 0.3138, 0.679, 0.8422], ["O", "4e", 0.3903, 0.6287, 0.2489], ["O", "4e", 0.4332, 0.1215, 0.8082]], "relaxed_in": "r²SCAN", "starting_structure": "a measured one from the Crystallography Open Database"}, "values": {"gap_slope_with_pressure_meV_per_GPa": 35.2, "gap_slope_with_log_volume_eV": -0.49, "least_direct_gap_slope_with_log_volume_eV": -0.59, "hydrostatic_bulk_modulus_GPa": 13.9}, "ground_state": {"method": "r²SCAN", "program": "dft", "energy_above_hull_meV_per_atom": 0, "band_gap_eV": 4.67, "magnetic_order": "none"}, "notes_on_the_results": {"notes": ["With 2% less and more volume (steps of 0.02 in ln V), and the shape and atoms relaxed, the pressure changes by +0.30 and −0.26 GPa, which is a bulk modulus of 13.9 GPa. Each 1% of volume changes a by 0.42%, b by 0.22% and c by 0.35%, and the angles too.", "The r²SCAN gap changes by +11 meV when squeezed and by −9 meV when stretched, so dE/d ln V is −0.49 eV and dE/dP is 35.2 meV per GPa.", "The least direct gap changes by +12 meV when squeezed and by −11 meV when stretched, so its dE/d ln V is −0.59 eV and its dE/dP is 42.0 meV per GPa.", "A slope of under 1 eV in the volume is within the method's error, so even its sign is unsure.", "The remaining notes are on the crystal's structure and ground state.", "Learned potentials relaxed some other structures of this formula and put them higher, and DFT didn't calculate them, so one may still be lower."]}, "run_times": {"this_property": ["r²SCAN relaxation in a fixed cell, 9 runs (56 atoms, 48 k-points): from 47 s (7 steps) to 2.4 min (6 steps) on 16 vCPUs, summing to 12 min.", "r²SCAN single point with band energies, 3 runs (56 atoms, 12 k-points, bands at 23 k-points): 26 to 32 s each on 16 vCPUs (Intel Xeon), summing to 84 s.", "Together these used 3.6 vCPU-hours."]}}